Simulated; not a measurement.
{"step": "SiHCl2* → SiCl2* + H*", "face": "TaSi₂(10-12)", "about": "Part of a network of reactions for the thermal atomic layer deposition of TaSi2 on itself. The slab was cut from the crystal at rev-vdW-DF2's lattice (a = 4.800, c = 6.586 Å), and is 7.6 Å thick, with its lowest 52% of atoms held and Si outermost. In rev-vdW-DF2 it had the lowest surface energy of 24 endings of 6 low-index faces that aren't polar, each in its smallest cell, at chemical potentials midway between those of the film's equilibria with its two neighbouring solids. In rev-vdW-DF2's tests of this slab with Cl, CO and an adatom, a finer k-mesh than the energies' moved an energy of adsorption by up to 0.009 eV (0.6%), a wider cell (where the site was the same) by 0.01 eV (0.7%), and more held layers by 0.06 eV (3.8%), where the percentages are of those energies' mean size.", "method": "Plane-wave PAW DFT in our DFT code. rev-vdW-DF2 made the structures and vibrations, from starts that learned potentials proposed, and r²SCAN+rVV10, optB88-vdW and RPBE are single points on those structures. optB88-vdW is close kin to rev-vdW-DF2, so their agreement shows little, and RPBE has no dispersion, so it binds large fragments too weakly. A star marks what is adsorbed. Each fragment is alone in its cell on a clean face, where a film that grows is crowded and rough. Energies are electronic, with no zero-point energy unless they say so. The slab is Ta27Si60, with its lowest 45 atoms held, in a cell of 1.53 nm² by 25 Å, with a dipole correction. Its k-mesh is 2×2 shifted for structures and 3×3 shifted for energies, which are extrapolated from a Gaussian smearing of 0.2 eV. Each energy had a search for lower electronic states. rev-vdW-DF2's also tested for a magnet, and the other methods have spin only where it found one. Wavenumbers are with the slab held still, so by the reduced mass the stretch of a bond to one of its atoms is too low, by up to about half where that atom is much the lighter. Reactants and products are each at their lowest found, and apart, from runs that aren't among those timed here. Atoms count as bonded within 1.22 times the sum of their covalent radii plus 0.1 Å, and hollows of different stacking aren't told apart.", "search": "The learned potential PET-MAD began 18 scans and 40 guesses with the bonds half made, and refined the lowest, which it also tried at 24 other places. Another learned potential climbed from 32 copies of the lowest tops. DFT tried 4 of the lowest paths, and a lower one may exist. Moves between sites and conformers are taken to be faster than the step. One calculator jumped between all these structures, which is the likely cause of any warning on its trajectory's energy.", "known_errors": ["Against 15 barriers of small molecules on Ru, Rh, Ir and NiAl, derived from measurements (three are those of functionals that match molecular beams, one of them RPBE), the mean absolute error was 0.41 eV (46% of the mean size) in rev-vdW-DF2, 0.50 (55%) in r²SCAN+rVV10, 0.35 (39%) in optB88-vdW and 0.16 (18%) in RPBE. On average rev-vdW-DF2 put the 7 from the gas 0.56 eV (77%) too low, the 5 splittings on the surface 0.29 eV (31%) too low and the 3 recombinations 0.28 eV (22%) too high. In rev-vdW-DF2, 29 differences between them of over 0.2 eV (0.87 on average) were 58% off, and 86% had the right sign. So rev-vdW-DF2 missed our pass mark (0.2 eV and 25%, with differences under 50% off and 85% right in sign). RPBE met it. Trends between faces are barely tested. No measured case had a halogen, a precursor or a large ligand, or was on Mo or a silicide.", "A random 162 steps were searched again on PET-MAD alone, about three times as hard and from another seed. In rev-vdW-DF2 its top was over 0.1 eV lower (about 14% of a typical barrier) in 24, and that much higher in 11. Only 10 of the lower ones were converged saddles that lead to the products, and those were at most 0.5 eV lower.", "As a test of the program alone, VASP made r²SCAN+rVV10 single points on the same structures for 1099 steps of smaller fragments without spin. Its barriers differed from our DFT code's by a mean 0.004 eV (0.6% of their mean size), and by at most 0.03."], "outcome": "The top is a saddle that was converged on DFT's forces, with a negative curvature along its mode. DFT relaxations from its two sides gave the structures before and after it. Those could stop at 0.05 eV/Å, so either may be a shelf and no true minimum.", "top_above_the_reactants_eV": {"rev-vdW-DF2": 0.2, "r²SCAN+rVV10": 0.27, "optB88-vdW": 0.22, "RPBE": 0.22, "range": "0.07 eV, 31% of their mean size (0.07 eV without RPBE)"}, "reaction_energy_eV": {"rev-vdW-DF2": -0.1, "r²SCAN+rVV10": -0.12, "optB88-vdW": -0.08, "RPBE": -0.14, "range": "0.06 eV, 55% of their mean size (0.04 eV without RPBE)", "signs": "agree"}, "rates": {"about": "By transition-state theory, at kT/h over the highest in free energy of the top and the two sides, with no tunnelling, diffusion or count of equivalent paths. Where two fragments meet, a constant is per site, and is to be multiplied by both coverages. The adsorbate's atoms vibrate harmonically on a rigid slab, with imaginary modes and those under 50 cm⁻¹ raised to that, which understates the entropy of what is loosely bound.", "°C": [200, 300, 400], "forward": {"rev-vdW-DF2_zero_point_change_to_the_top_eV": -0.08, "rev-vdW-DF2_prefactor_over_the_top_at_300_°C_per_s": "8.6e+12", "log10_rate_constant_per_s": {"rev-vdW-DF2": [11.6, 11.9, 12.1], "r²SCAN+rVV10": [10.8, 11.3, 11.6], "optB88-vdW": [11.4, 11.7, 11.9], "RPBE": [11.3, 11.7, 11.9], "range": [0.8, 0.6, 0.5], "range_without_RPBE": [0.8, 0.6, 0.5]}}, "backward": {"rev-vdW-DF2_zero_point_change_to_the_top_eV": -0.05, "rev-vdW-DF2_prefactor_over_the_top_at_300_°C_per_s": "4.8e+12", "log10_rate_constant_per_s": {"rev-vdW-DF2": [10.0, 10.5, 10.9], "r²SCAN+rVV10": [9.0, 9.7, 10.2], "optB88-vdW": [10.0, 10.5, 10.9], "RPBE": [9.2, 9.9, 10.3], "range": [1.0, 0.8, 0.7], "range_without_RPBE": [1.0, 0.8, 0.7]}}}, "in_rev-vdW-DF2": {"apart": {"SiHCl2*": "Si to 1 Si and 1 Ta; H to 1 Ta", "SiCl2*": "Si to 1 Si and 1 Ta", "H*": "H to 1 Si and 1 Ta"}, "along_the_path": {"before": {"eV_against_the_top_on_the_structures_mesh": -0.19, "parting_Si2–H3_Å": 1.61, "bonded": "Si to 1 Si and 1 Ta; H to 1 Ta"}, "top": {"eV_against_the_top_on_the_structures_mesh": 0.0, "parting_Si2–H3_Å": 2.21, "bonded": "Si to 1 Si and 1 Ta; H to 1 Si and 1 Ta"}, "after": {"eV_against_the_top_on_the_structures_mesh": 0.0, "parting_Si2–H3_Å": 2.43, "bonded": "Si to 1 Si and 1 Ta; H to 1 Si and 1 Ta"}}, "at_the_top": {"bonds_to_the_slab_Å": {"Si2–Si(s)": [2.33], "Si2–Ta(s)": [2.62], "H3–Si(s)": [1.88], "H3–Ta(s)": [1.9]}, "own_bonds_Å": {"Cl1–Si2": 2.09, "Si2–Cl4": 2.09}, "bader_charge_e": -0.61, "bader_charges_e": {"Cl1": -0.73, "Si2": 1.25, "H3": -0.4, "Cl4": -0.74}, "work_function_eV": {"clean": 4.94, "with_it": 5.12}, "d_band_centre_of_the_bonded_atoms_when_clean_eV": 0.61, "largest_move_of_a_slab_atom_Å": 0.27, "wavenumbers_cm-1": "242i 52 64 74 109 134 228 270 492 501 602 1399", "structure_Å": "Cl1 0.00 0.00 2.79; Si2 -1.29 0.51 1.23; H3 -2.14 -1.39 0.47; Cl4 -3.02 1.04 2.26; Ta(s) -1.37 -0.68 -1.11; Si(s) -0.43 2.07 -0.27; Si(s) -3.78 -1.74 -0.36"}}, "run_times": ["a search for a fragment's poses with the learned potential PET-MAD (91 atoms): 529 s on 16 vCPUs (AMD EPYC).", "a search for a step's saddles with the learned potential PET-MAD (91 atoms): 1,276 s on 16 vCPUs (AMD EPYC).", "rev-vdW-DF2 search for a saddle and its ends in our DFT code, with the learned potential PET-MAD choosing the steps, 2 runs (91 atoms): 994 to 1,049 s each on 16 vCPUs (AMD EPYC).", "rev-vdW-DF2 relaxation of a slab in our DFT code (87 atoms): 36 s on 16 vCPUs (AMD EPYC).", "rev-vdW-DF2 single point on a slab in our DFT code, with a search for lower electronic states, 3 runs (87 to 91 atoms): 24 to 361 s each on 16 vCPUs (AMD EPYC).", "r²SCAN+rVV10 single point on a slab in our DFT code, with a search for lower electronic states, 2 runs (87 to 91 atoms): 135 to 274 s each on 16 vCPUs (AMD EPYC).", "optB88-vdW single point on a slab in our DFT code, with a search for lower electronic states, 2 runs (87 to 91 atoms): 43 to 106 s each on 16 vCPUs (AMD EPYC).", "RPBE single point on a slab in our DFT code, with a search for lower electronic states, 2 runs (87 to 91 atoms): 48 to 78 s each on 16 vCPUs (AMD EPYC).", "searches for saddles and their ends with a learned potential, and not DFT (91 atoms): 22 s on one shared H100.", "rev-vdW-DF2 force constants of an adsorbate by finite differences in our DFT code (91 atoms): 648 s on 16 vCPUs (AMD EPYC)."]}